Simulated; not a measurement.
{"formula": "Ba7Sr5", "space_group": "C2/m", "property": "Bader charges", "method": {"name": "r²SCAN, with Bader's analysis of the density", "program": "our DFT code", "known_error": "In our tests on over 100 crystals, our DFT code's and VASP's mean charges of an element differed by 0.01 e in the median, and by about 0.3 e at most, in perchlorates, where our DFT code's match a calculation with all the electrons."}, "notes": ["Sites are numbered by element in the order of the structure's list, and are given only where an element's atoms differ by 0.05 e or more.", "A Bader charge is not an oxidation state: in a salt it's usually smaller, and in an alloy it also counts how the atoms share the space.", "Our own script averages the atoms' charges, and gives any maximum of the density on a bond between two like atoms of a non-metal or metalloid to those atoms.", "Electrons between the atoms, as in an electride, count as an atom's unless the density has a maximum there."], "caution": "The crystal's structure or ground state is in some doubt; see the notes after the results.", "structure": {"cell": {"a": 14.833, "b": 7.019, "c": 13.994, "beta": 90.22}, "sites": [["Ba", "2a", 0, 0, 0], ["Ba", "4i", 0.1665, 0, 0.2475], ["Ba", "4i", 0.3309, 0, 0.4971], ["Ba", "4i", 0.5019, 0, 0.252], ["Sr", "2c", 0, 0, 0.5], ["Sr", "4i", 0.1677, 0, 0.7511], ["Sr", "4i", 0.3321, 0, 1.0005]], "relaxed_in": "r²SCAN", "starting_structure": "a calculated one from the Alexandria database"}, "values": {"mean_charges_e": {"Ba": 0.18, "Sr": -0.25}, "charges_of_unlike_sites_e": {"Ba1": 0.29, "Ba2": 0.14, "Ba3": 0.12, "Ba4": 0.24, "Sr1": -0.21, "Sr2": -0.28, "Sr3": -0.25}, "mean_basin_volumes_Å3": {"Ba": 58.0, "Sr": 64.5}}, "ground_state": {"method": "r²SCAN", "program": "our DFT code", "energy_above_hull_meV_per_atom": 28, "magnetic_order": "none", "kind_of_order_is_decided_in_this_method": false}, "notes_on_the_results": {"notes": ["The remaining notes are on the crystal's structure and ground state.", "A rougher run with a net moment of 2 μB held in the primitive cell lay 22 meV per atom lower, so a state with moments probably lies lower."]}, "run_times": {"this_property": ["Our DFT code, r²SCAN single point with Bader charges (12 atoms, 128 k-points): 22 s on 16 vCPUs (AMD EPYC)."]}}